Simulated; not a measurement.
{"formula": "Y2MnB6", "space_group": "Pbam", "property": "relaxed structure and formation energy", "method": {"name": "r²SCAN", "program": "dft", "known_error": "On magnetic metals in our tests, it missed measured formation enthalpies by 0.08 eV per atom and volumes by 2% on average. Its competing phases and elements may have used any of our builds. Put on one zero, their energies agreed within 0.13 meV per atom in nine of ten, but about one magnetic run in fifty ended in another state."}, "notes": ["A learned potential took the relaxation's first steps, and DFT finished it. No distortion of lower symmetry was looked for, except any that an order of spins or orbitals brings, so the crystal may be unstable against one.", "The hull is built from a list of measured and predicted phases of these elements, in the same method. Most of those were relaxed by a learned potential and then loosely by DFT, which in a few left the potential's cell as it was.", "In our tests the cohesive energies of 22 transition metals missed by 0.4 eV per atom on average, and a compound carries its elements' errors in proportion.", "The states at the Fermi level are averaged over about 0.1 eV.", "A label such as Y1 counts that element's sites, in the structure's order.", "The formation energy is relative to hcp Y (ferromagnetic in r²SCAN, unlike the real metal; the moments lower that metal by about 40 meV per Y atom), antiferromagnetic δ-Mn (lower in r²SCAN than its usual form) and α-rhombohedral B.", "Our list of phases has no other structure of this formula, so none was compared.", "r²SCAN can give a metal moments that are too large, or that the real one lacks, and can choose the wrong order."], "values": {"formation_energy_eV_per_atom": -0.631, "energy_above_hull_meV_per_atom": 19, "cohesive_energy_eV_per_atom": 6.03, "band_gap_eV": 0.0, "states_at_fermi_level_per_eV_per_atom": 0.19, "unenhanced_sommerfeld_coefficient_mJ_per_K2_per_mol_of_atoms": 0.45, "density_g_per_cm3": 5.23, "volume_Å3_per_atom": 10.5, "magnetic_order": "antiferromagnetic", "kind_of_order_is_decided_in_this_method": true, "net_moment_μB_per_formula_unit": 0.0, "dimensions_of_bonding": 3, "is_polar": false, "nearest_neighbours_Å": {"B–B": 1.72, "Mn–B": 2.31, "Y–B": 2.57}, "neighbours": {"Y1": "12 B at 2.57 to 2.60 Å, 2 Mn at 2.85 Å and 6 Y at 3.15 to 3.57 Å", "Y2": "14 B at 2.70 to 2.77 Å, 3 Mn (1 at 3.08, 1 at 3.09 and 1 at 3.20 Å) and 5 Y (2 at 3.48, 1 at 3.52 and 2 at 3.57 Å)", "Mn": "10 B at 2.31 to 2.37 Å and 5 Y at 2.85 to 3.20 Å", "B1, B2, B5 and B6": "3 B at 1.72 to 1.87 Å, 2 Mn at 2.31 to 2.36 Å and 4 Y at 2.57 to 2.77 Å", "B3": "3 B (1 at 1.81, 1 at 1.84 and 1 at 2.11 Å, the nearest two 127° apart) and 6 Y (4 at 2.60 and 2 at 2.73 Å)", "B4": "3 B (1 at 1.72 and 2 at 1.81 Å), 2 Mn at 2.37 Å and 4 Y (2 at 2.58 and 2 at 2.75 Å)"}, "shortest_distances_of_other_pairs_Å": {"Mn–Mn": 3.57}, "lowest_mixture_of_other_formulas": [{"formula": "YMnB4", "space_group": "Pbam", "share_of_atoms": 0.5, "formation_energy_eV_per_atom": -0.656, "structure_is_from": "the Materials Project"}, {"formula": "Y3MnB7", "space_group": "Cmcm", "share_of_atoms": 0.306, "formation_energy_eV_per_atom": -0.628, "structure_is_from": "the Materials Project"}, {"formula": "Y2B5", "space_group": "P2_1/c", "share_of_atoms": 0.194, "formation_energy_eV_per_atom": -0.668, "structure_is_by_analogy": true}], "energy_above_that_mixture_meV_per_atom": 19}, "structure": {"cell": {"a": 9.167, "b": 11.546, "c": 3.57}, "sites": [["Y", "4g", 0.0564, 0.1287, 0], ["Y", "4g", 0.1767, 0.4148, 0], ["Mn", "4g", 0.1389, 0.6795, 0], ["B", "4h", 0.0164, 0.2884, 0.5], ["B", "4h", 0.0526, 0.5672, 0.5], ["B", "4h", 0.1088, 0.9699, 0.5], ["B", "4h", 0.1331, 0.8142, 0.5], ["B", "4h", 0.2085, 0.2347, 0.5], ["B", "4h", 0.2532, 0.0811, 0.5]], "relaxed_in": "r²SCAN", "before_relaxation": {"source": "a guess, made by putting other elements into a known structure and scaling its cell", "space_group": "Pbam", "cell": {"a": 8.975, "b": 11.298, "c": 3.593}, "sites": [["Y", "4g", 0.055, 0.131, 0], ["Y", "4g", 0.177, 0.413, 0], ["Mn", "4g", 0.138, 0.678, 0], ["B", "4h", 0.02, 0.29, 0.5], ["B", "4h", 0.05, 0.56, 0.5], ["B", "4h", 0.11, 0.97, 0.5], ["B", "4h", 0.14, 0.81, 0.5], ["B", "4h", 0.2, 0.24, 0.5], ["B", "4h", 0.25, 0.075, 0.5]]}}, "run_times": {"relaxation_and_ground_state": ["The learned potential PET-OMat, first guess at the structure, which DFT may not use (36 atoms): 13 s on 4 vCPUs (AMD EPYC).", "r²SCAN single point, 29 runs: from 7 s (36 atoms, 80 k-points, light settings) to 83 s (72 atoms, 54 k-points, spin-polarised, light settings) on 16 vCPUs, summing to 17 min.", "r²SCAN relaxation, 5 runs (36 atoms, 108 k-points, spin-polarised): from 57 s (5 steps) to 94 s (6 steps) on 16 vCPUs (Intel Xeon), summing to 6.4 min.", "r²SCAN single point with band energies (36 atoms, 240 k-points, bands at 132 k-points, spin-polarised): 4.0 min on 16 vCPUs (Intel Xeon).", "Together these used 7.4 vCPU-hours."]}}